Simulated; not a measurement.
{"formula": "K3Sc3ZrSe8", "space_group": "R-3m", "property": "band gap", "method": {"name": "HSE06, without phonons or spin–orbit coupling, but for the values that name the coupling", "program": "dft", "known_error": "In our tests on 150 semiconductors to which it gave 1 to 4 eV, HSE06 missed the measured gap by 0.3 eV on average, and was up to about 1 eV too narrow in ionic ones."}, "notes": ["The change that spin–orbit coupling makes to the gap is from HSE06 made self-consistent with it.", "In our tests on 16 gaps under 4 eV, HSE06 with the coupling was 0.2 eV narrower than measured on average, and it can be 1 eV narrower in an ionic crystal."], "values": {"band_gap_eV": 1.86, "gap_type": "direct", "valence_top_at": "Γ", "conduction_bottom_at": "Γ", "least_direct_gap_eV": 1.86, "band_gap_with_spin_orbit_eV": 1.69, "least_direct_gap_with_spin_orbit_eV": 1.69}, "structure": {"cell": {"a": 7.825, "c": 22.935}, "sites": [["K", "9d", 0.5, 0, 0.5], ["Sc", "9e", 0.5, 0, 0], ["Zr", "3a", 0, 0, 0], ["Se", "6c", 0, 0, 0.2679], ["Se", "18h", 0.1666, 0.8334, 0.0657]], "relaxed_in": "r²SCAN+rVV10", "starting_structure": "a calculated one from the Alexandria database"}, "ground_state": {"method": "r²SCAN+rVV10", "program": "dft", "energy_above_hull_meV_per_atom": 1, "band_gap_eV": 1.35, "magnetic_order": "none"}, "run_times": {"this_property": ["HSE06 single point with band energies, 2 runs (15 atoms, bands at 2 k-points): 16 s (16 k-points) and 87 s (50 k-points) on 16 vCPUs.", "r²SCAN+SOC single point with band energies (15 atoms, 16 k-points, with a search for the band edges over many further k-points): 18 s on 16 vCPUs (Intel Xeon).", "HSE06+SOC single point (15 atoms, 16 k-points): 2.0 min on 16 vCPUs (Intel Xeon).", "r²SCAN single point, 2 runs (15 atoms): 5 s (25 k-points) and 10 s (100 k-points) on 4 vCPUs (AMD EPYC).", "r²SCAN single point with band energies (15 atoms, 25 k-points, bands at 38 k-points): 6 s on 16 vCPUs (Intel Xeon).", "r²SCAN single point with band energies (15 atoms, 25 k-points, bands at 10 k-points): 12 s on 4 vCPUs (Intel Xeon).", "Together these used 67 vCPU-minutes."]}}